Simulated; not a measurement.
{"formula": "Cr2Am(P2O7)2", "space_group": "P-1", "property": "effective masses", "method": {"name": "r²SCAN+U without spin–orbit coupling or phonons, as the bare bands' conductivity masses, averaged over each edge's carriers at 300 K", "program": "The DFT code and BoltzTraP2 26.3.1"}, "notes": ["A carrier's mass is the harmonic mean over directions.", "The distance to the next band is the least at one k-point, among the states within 0.1 eV of the edge.", "The moments are held in their order, which a real crystal may have lost at 300 K. Another order, even of nearly the same energy, can halve or double a heavy mass.", "Values are capped at 50 mₑ. A heavier mass is only rough, and the interpolation's noise can make it far too light.", "These masses can depend strongly on the U, and with the same U two codes differed by a quarter in one of our tests. Real carriers in such a crystal may hop as small polarons, which are left out.", "In reality an actinide's 5f bands are much changed by spin–orbit coupling and by correlation, which are left out, so the figures for any edge that is made of them are only a rough guide.", "The remaining notes are on the crystal's structure and ground state.", "Nearly all the compounds of Am from which the hull is built are copies of like elements' compounds, so a missing competing phase is likelier than usual.", "A partly filled 5f shell has several states in r²SCAN, and a calculation can end in one that is up to 0.1 eV per atom above the lowest, with another gap and another ranking of the magnetic orders. In our tests against measurement, r²SCAN bound trivalent americium too weakly, by about 0.8 eV for each Am atom, and tetravalent by 0.4. So it can make americium divalent where it really isn't.", "The ground state's moments on americium are the spins alone, without the orbital moments that spin–orbit coupling brings. In trivalent americium, the usual kind, the orbital moment cancels the spin, so americium may really have no moment.", "r²SCAN puts the filled 5f levels of americium too high and the empty ones too low, so the real gap may be much wider than r²SCAN's, as it was by 1.5 to 2 eV in our tests of three dioxides.", "The ground state's band edges weren't searched for again with spin–orbit coupling, so its gap with that may be too wide. The ground state's two gaps alone don't show whether spin–orbit coupling has inverted the bands.", "With spin–orbit coupling a gap in r²SCAN+U is usually too narrow, unless the bands are inverted, so it needn't be nearer the real one than the gap without.", "r²SCAN+U can choose the wrong magnetic order, or give one to a crystal that really has none."], "caution": "Some of these results are doubtful; see the notes after them.", "values": {"electron_mass_mₑ": 11, "electron_masses_by_direction_mₑ": {"at 15° from [110]": 6.6, "at 15° from [1−10]": 8.2, "at 2° from the normal to the ab plane": "over 50"}, "electron_density_of_states_mass_mₑ": 9.0, "effective_density_of_conduction_states_at_300_K_per_cm3": 6.8e+20, "distance_to_the_next_conduction_band_of_its_spin_eV": 0.0, "hole_mass_mₑ": "over 50", "hole_masses_by_direction_mₑ": {"at 16° from [1−10]": "over 50", "at 17° from [111]": "over 50", "at 15° from [11−1]": "over 50"}, "hole_density_of_states_mass_mₑ": 25, "effective_density_of_valence_states_at_300_K_per_cm3": 3.1e+21, "distance_to_the_next_valence_band_of_its_spin_eV": 0.1}, "structure": {"cell": {"a": 6.102, "b": 6.136, "c": 7.694, "alpha": 95.84, "beta": 102.16, "gamma": 106.31}, "sites": [["Cr", "2i", 0.3747, 0.6974, 0.2223], ["Am", "1a", 0, 0, 0], ["P", "2i", 0.179, 0.4565, 0.8045], ["P", "2i", 0.4739, 0.2493, 0.3346], ["O", "2i", 0.0724, 0.6979, 0.2735], ["O", "2i", 0.2059, 0.6446, 0.9607], ["O", "2i", 0.2627, 0.5891, 0.6499], ["O", "2i", 0.3012, 0.3643, 0.236], ["O", "2i", 0.3295, 0.2991, 0.8519], ["O", "2i", 0.4278, 0.0258, 0.2069], ["O", "2i", 0.4557, 0.2249, 0.5228]], "relaxed_in": "r²SCAN+U (U = 1 eV on Cr)", "starting_structure": "a guess, made by putting other elements into another crystal's structure, with its cell estimated from like compounds, by learned potentials and a fit to DFT's volumes"}, "ground_state": {"method": "r²SCAN+U", "program": "dft", "energy_above_hull_meV_per_atom": 25, "magnetic_order": "antiferromagnetic"}, "notes_on_the_results": {"notes": ["Spin–orbit coupling, which is left out, takes much of r²SCAN+U's gap, so the real masses may be far from these, and even several times lighter.", "Electrons: 6.56 mₑ at 15° from [110], 8.21 at 15° from [1−10] and 130 at 2° from the normal to the ab plane, with a harmonic mean of 10.6. Their density-of-states mass, with all bands and valleys, is 9.04 mₑ. At the edge's own wavevector, the next band of its spin lies 0.08 eV higher. Among the states within 0.1 eV of the edge, that vertical distance falls to zero.", "Holes: 590 mₑ at 16° from [1−10], 1700 at 17° from [111] and 4700 at 15° from [11−1], with a harmonic mean of 1200. Their density-of-states mass, with all bands and valleys, is 24.9 mₑ. At the edge's own wavevector, the next band of its spin lies 0.11 eV lower. Among the states within 0.1 eV of the edge, that vertical distance falls to about 0.10 eV.", "The gap of these bands, 0.44 eV, is well under HSE06's, 1.81, so their edges may be other states than the real ones, or have other shapes.", "The real crystal may be a metal, without these band edges.", "The magnetic cell is twice as large as the crystal's primitive cell. That folds the bands, so the next band can be the same one, brought from another wavevector."], "on_the_method": {"known_error": "We have no test on magnets or on bands as narrow as its electrons' and holes', whose masses depend strongly on the functional and the U, and whose real carriers often hop as small polarons."}}, "run_times": {"this_property": ["r²SCAN+U single point with band energies, 4 runs (42 atoms, 72 k-points, spin-polarised): from 3.7 min (bands at 62 k-points) to 8.9 min (bands at 256 k-points) on 16 vCPUs, summing to 24 min.", "BoltzTraP2, band interpolation and Boltzmann transport (42 atoms, 22 bands, 282 irreducible k-points): 7 s on 4 vCPUs (Intel Xeon).", "Together these used 6.5 vCPU-hours."]}}